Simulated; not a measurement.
{"formula": "C16H10Cl4O6Zn", "space_group": "P-1", "property": "point defect", "of": {"defect": "H vacancy", "site": ["H", "2i", 0.4993, 0.6251, 0.5091]}, "method": {"name": "HSE06 supercell at one k-point, with the atoms held where r²SCAN+rVV10 left them after a search in PBEsol, and corrected for its size", "program": "VASP 6.6.1, with our DFT code for the band gap and the permittivities, and pydefect 0.10.1 for the correction"}, "notes": ["The remaining notes are on the crystal's structure and ground state.", "The gap in r²SCAN+rVV10 is typically 20 to 30% too narrow, by our tests."], "caution": "Some of these results are doubtful; see the notes after them.", "structure": {"cell": {"a": 4.666, "b": 10.249, "c": 18.537, "alpha": 80.19, "beta": 90.49, "gamma": 83.2}, "sites": [["Zn", "2i", 0.1704, 0.0373, 0.4127], ["H", "2i", 0.1682, 0.6113, 0.9017], ["H", "2i", 0.1877, 0.6021, 0.4598], ["H", "2i", 0.2365, 0.3355, 0.2662], ["H", "2i", 0.3412, 0.063, 0.0252], ["H", "2i", 0.3099, 0.3247, 0.8016], ["H", "2i", 0.39, 0.7678, 0.8109], ["H", "2i", 0.3754, 0.0814, 0.2372], ["H", "2i", 0.425, 0.9129, 0.2777], ["H", "2i", 0.4993, 0.6251, 0.5091], ["H", "2i", 0.4541, 0.3063, 0.3895], ["C", "2i", 0.0532, 0.0107, 0.112], ["C", "2i", 0.1039, 0.7172, 0.8974], ["C", "2i", 0.1007, 0.2354, 0.0567], ["C", "2i", 0.1392, 0.7733, 0.5099], ["C", "2i", 0.1555, 0.9438, 0.8411], ["C", "2i", 0.1811, 0.0994, 0.0611], ["C", "2i", 0.2299, 0.8069, 0.8461], ["C", "2i", 0.2426, 0.4218, 0.6897], ["C", "2i", 0.2638, 0.6295, 0.5104], ["C", "2i", 0.3016, 0.5265, 0.635], ["C", "2i", 0.3, 0.97, 0.6756], ["C", "2i", 0.3593, 0.4063, 0.7601], ["C", "2i", 0.3881, 0.4017, 0.2784], ["C", "2i", 0.4596, 0.0014, 0.7411], ["C", "2i", 0.4562, 0.5042, 0.2248], ["C", "2i", 0.489, 0.6138, 0.6517], ["O", "2i", 0.0304, 0.9717, 0.6787], ["O", "2i", 0.0623, 0.2019, 0.4479], ["O", "2i", 0.1734, 0.5353, 0.5678], ["O", "2i", 0.2517, 0.8564, 0.4645], ["O", "2i", 0.2729, 0.0394, 0.795], ["O", "2i", 0.435, 0.9455, 0.6197], ["Cl", "2i", 0.0276, 0.3059, 0.669], ["Cl", "2i", 0.1517, 0.8416, 0.1178], ["Cl", "2i", 0.2622, 0.3445, 0.9925], ["Cl", "2i", 0.3036, 0.5222, 0.1378]], "relaxed_in": "r²SCAN+rVV10", "starting_structure": "a measured one from the Crystallography Open Database"}, "values": {"host_band_gap_eV": 4.28, "stable_charges": [0, -1], "transition_levels": [{"charges": "0/-1", "above_valence_band_eV": 2.16, "below_conduction_band_eV": 2.12}]}, "ground_state": {"method": "r²SCAN+rVV10", "program": "our DFT code", "energy_above_hull_meV_per_atom": 284, "magnetic_order": "none"}, "notes_on_the_results": {"notes": ["Charges from +3 to −1 were calculated, in a supercell of 148 atoms whose images lie 9.3 Å apart. There, at one mean-value k-point, away from Γ, VASP relaxed ten defect structures with PBEsol, and then, with r²SCAN+rVV10, the best at each charge that the defect held. A relaxation stops, often at its first step in the second functional, once it is predicted to gain under 4 meV more in the first or 8 meV in the second, and that gain is counted. One that runs out of steps may have up to 50 meV left. The size correction (after Kumagai and Oba) uses a static permittivity of 3.1 to 3.9 by axis. Of three sites it is on the one that is lowest at a charge of +1, by 1.23 and 1.52 eV in PBEsol. Its other charges were started only there, and on another site its levels may differ. Of the ten sites that H has, only three were calculated.", "VASP then ran HSE06 on three of the defect's structures and on the perfect cell, with the atoms held. Those are the states that were stable in r²SCAN or might become so, and the hybrid hasn't tested any other charge. The valence-band top is the perfect cell's highest level, moved by r²SCAN's step from its k-point to the true top, and the gap of 4.3 eV is HSE06's by our DFT code.", "As the Fermi level rises through the gap, the defect's charge goes from 0 to −1. (0/−1) lies 2.16 eV above the valence-band top and 2.12 eV below the conduction-band bottom. No positive state was found to be stable in the gap (though the crossing (+1/0) lies only 0.36 eV inside the valence band).", "Counting from the valence-band top, the study from r²SCAN+rVV10's energies, in the same gap, has (0/−1) at 2.13 eV.", "At a charge of 0, with one unpaired electron and 57% of the atoms' spin on one C, its nearest C (at first 1.09 Å away) moves about 0.25 Å outwards. At a charge of −1, its nearest C (at first 1.09 Å away) moves about 0.2 Å outwards.", "At a charge of +1, HSE06 leaves a force of 1.3 eV/Å, net of any in the perfect cell, on an atom of a localised state that misses being stable by 0.36 eV, so that state might gain up to some tenths of an eV by relaxing.", "HSE06 often makes so wide a gap too narrow, by a few tenths of an eV or, in the widest, by over 2 eV, so levels may lie further from one edge or both than is given, and one just inside the true gap may be missed.", "The remaining notes are on the crystal's structure and ground state.", "Its volume ends 5% smaller than in the measured structure from which it began. The calculation leaves out thermal and zero-point expansion."], "on_the_method": {"known_error": "This sort of defect wasn't checked systematically, but donors' levels deeper than 0.1 eV were 0.3 eV from measured ones on average, and anion vacancies' 0.5 eV."}}, "run_times": {"this_property": ["Our DFT code, r²SCAN single point, 2 runs (74 atoms): 9 s (12 k-points) and 27 s (48 k-points) on 16 vCPUs (AMD EPYC).", "Our DFT code, r²SCAN single point with band energies, 3 runs (74 atoms): from 15 s (30 k-points, bands at 4 k-points) to 23 s (12 k-points, bands at 22 k-points) on 16 vCPUs (AMD EPYC), summing to 61 s.", "Our DFT code, HSE06 single point with band energies (74 atoms, 8 k-points, bands at 2 k-points): 6.5 min on 32 vCPUs (Intel Xeon).", "Our DFT code, r²SCAN DFPT Γ-point phonons, permittivity and Born charges with their ground state (74 atoms, 12 k-points, further k-points of its own for the field's response): 3.3 min on 16 vCPUs (AMD EPYC).", "pydefect, finite-size charge corrections, 11 runs: 2 to 4 s each on 4 vCPUs, summing to 27 s.", "Its runs, timed or not, include those on the perfect crystal, and the semilocal search for the defect's structures."]}}